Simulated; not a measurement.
{"capacitor": "A film of wurtzite AlN (0001), 8 cation planes thick, at the polar bulk's lattice, between Si-ended NiSi₂(001) electrodes", "model": "It's a periodic stack at 0 K, which starts as one domain with abrupt, coherent interfaces, though the search may move their outermost anions. One slab of the electrode joins the film's top to the next image's bottom, which shorts the capacitor. The cell's area is 74.9 Å², each plane has 9 of the film's cations, and the electrodes are strained onto it. Unless a change is named, the film starts stoichiometric, in whole bilayers. Polarisation is counted from the flat, layered form's, so it points to the metal-polar face.", "method": "Plane-wave PAW DFT in VASP 6.6.1 at 520 eV, with 3 irreducible k-points, Gaussian smearing of 0.15 eV and no spin. For each face the learned potential PET-MAD proposed structures, from a basin-hopping search of the registry and the outermost atoms' places, at one orientation of the electrode. Where it found several low ones, they were ranked by three DFT steps each, in a film of 6 cation planes whose middle was held as in the bulk. The whole stack's atoms and its third cell vector were then relaxed in r²SCAN+rVV10, with PET-MAD proposing the steps. Every other method is a single point on that structure. A barrier is the distance from the Fermi level to the film's band edge, extrapolated to its outermost cations along the straight line of the electrostatic potential at its middle's atoms, whose slope is the field. In a polar (001) fluorite that line is fitted with a tail from each face, which falls to 31% a plane, so its field is the one that the middle would have without the faces' distortions. r²SCAN+rVV10's edges are those of a crystal that repeats the film's middle, on a Γ-centred mesh and without spin–orbit coupling. Each other method's edges are those, moved by its difference from r²SCAN+rVV10 in the bulk. r²SCAN+rVV10, PBEsol, LDA and RPBE, whose gaps are too small, are each self-consistent in the whole stack. The values with HSE06's edges keep r²SCAN+rVV10's potential and Fermi level in the stack. The polarisation is the Berry phase of the crystal that repeats the middle, and the displacement field adds the electrons' response to the film's field, by PBEsol's optical permittivity. A layer's offset is null where it lacks a fifth or more of the bulk's anions. A contact is a pair within 1.2 times the sum of its covalent radii, and isn't a bond where anions lie between two metals.", "known_errors": "These ideal interfaces miss our marks against measured ones, which are rough, oxidised and full of defects. Our 52 barriers with HSE06's edges are a mean of 0.6 eV (28%) off, counting three that we couldn't calculate as wholly wrong, and their changes between electrodes 0.47 eV (94%), with 71% of signs right. In GaN the Fermi level always came out too near the valence band, by up to 1.2 eV. In our own tests, HSE06 in the whole stack differed from its edges alone by a mean of 0.15 eV, and by up to 0.7 (25%). An electrode twice as thick moved two stacks' barriers by up to 0.07 eV (3%), and Quantum ESPRESSO matched VASP's PBEsol barriers to a mean of 0.01 eV (under 1%). The barriers' changes on switching also miss our mark. Eight are a mean of 0.7 eV (130%) from measured ones, which is worse than guessing no change. SrRuO₃'s screening length on BaTiO₃ is 2.1 and 3.4 times two measured ones. An electrode twice as thick moved two stacks' changes by 0.05 eV (14 and 10%). Faces of nearly the same energy can have very different barriers, and the search can miss a lower one. Between HfO₂, Hf₀.₅Zr₀.₅O₂ and ZrO₂ on one electrode, beyond the usual shift between those films, 30% of the barriers differed by over 0.25 eV (14% of their mean), and the worst by 2.5 eV, which can reverse the change on switching. So such a difference may come from the face that was found, and not from the film or electrode.", "numerical_checks": "The relaxation took 12 DFT points, and left a largest force of 0.025 eV/Å. A single point with spin ended with no moment over 0.05 µB. A finer k-mesh moves PBEsol's barriers by up to 0.059 eV (1.4% of its gap), and the voltage across the film from 0.671 to 0.698 V (by 4%).", "the_film's_bulk": {"lattice": "stress-free", "atoms_in_its_cell": 4, "that_cell's_r²SCAN+rVV10_edges_A": [3.101, 3.101, 4.968], "angles_deg": [90.0, 90.0, 120.0], "gaps_eV": {"r²SCAN+rVV10": 4.93, "PBEsol": 4.22, "LDA": 4.32, "RPBE": 4.34, "TASK": 6.01, "HSE06": 5.67}, "the_polar_phase's_r²SCAN+rVV10_polarisation_across_the_film_uC_per_cm2": 135.2, "its_PBEsol_optical_permittivity": 4.7}, "the_electrodes": {"crystal": "fluorite-type NiSi₂", "face": "Si-ended NiSi₂(001)", "r²SCAN+rVV10_bulk_a_b_c_A": [5.373, 5.373, 5.373], "principal_strains_to_fit_the_film_percent": [3.9, 0.0], "atomic_planes": 7, "atoms_in_its_first_plane": {"Si": 10}}, "on_switching": {"about": "The downward state is the upward one inverted. Each polarity has its own lowest interfaces, so these include any change in their bonding or registry, which a real electrode may not follow. The effective screening length is ε₀ times the barrier's change over the displacement field's, and is negative where that bonding outweighs the imperfect screening.", "either_electrode": {"electron_barrier_with_the_polarisation_pointing_away_less_towards_it_eV": {"r²SCAN+rVV10": -0.75, "PBEsol": -0.67, "LDA": -0.65, "RPBE": -0.71, "the_methods_agree_in_sign": "yes", "PBEsol_on_a_finer_k-mesh": -0.7}, "r²SCAN+rVV10_effective_screening_length_A": -0.024}}, "polarised_upwards": {"outcome": "It stays polar, with 101% of the bulk's polarisation across its middle.", "between_the_outermost_cation_planes_A": 17.44, "barriers_at_the_bottom_and_top_eV": {"HSE06's edges on r²SCAN+rVV10's line-up": {"for_electrons": [1.64, 2.39], "for_holes": [4.06, 3.31]}, "r²SCAN+rVV10": {"for_electrons": [1.54, 2.29], "for_holes": [3.41, 2.66]}, "PBEsol": {"for_electrons": [1.18, 1.85], "for_holes": [3.07, 2.4]}, "LDA": {"for_electrons": [1.26, 1.91], "for_holes": [3.08, 2.43]}, "RPBE": {"for_electrons": [1.25, 1.96], "for_holes": [3.11, 2.4]}, "PBEsol_on_a_finer_k-mesh": {"for_electrons": [1.21, 1.91], "for_holes": [3.03, 2.34]}}, "upward_field_in_the_film_MV_per_cm": {"r²SCAN+rVV10": 4.3, "PBEsol": 3.8, "LDA": 3.7, "RPBE": 4.0}, "r²SCAN+rVV10_in_the_middle": {"upward_polarisation_of_its_structure_at_no_field_uC_per_cm2": 137.2, "upward_displacement_field_uC_per_cm2": 139.0, "strain_across_the_film_percent": 0.1}, "r²SCAN+rVV10_cation_planes_from_the_bottom": {"height_A": [0.0, 2.49, 4.98, 7.47, 9.96, 12.44, 14.93, 17.44], "cations'_offset_above_their_layer's_anions_A": [0.58, 0.6, 0.6, 0.6, 0.6, 0.6, 0.6, 0.62], "that_offset_in_the_bulk_A": [0.59, 0.59, 0.59, 0.59, 0.59, 0.59, 0.59, 0.59], "states_at_the_Fermi_level_per_eV_and_cation": [0.0027, 0.00027, 3.1e-05, 6.7e-06, 1.7e-05, 0.00014, 0.00097, 0.0096], "cations'_mean_Bader_charge_e": [2.39, 2.39, 2.4, 2.4, 2.4, 2.4, 2.39, 2.3]}, "r²SCAN+rVV10_interfaces": {"bottom": {"outermost_cations_to_the_electrode's_first_plane_A": 2.46, "that_plane's_buckling_A": 0.83, "outermost_non-metals'_heights_beyond_those_cations_A": {"N": [0.42, 0.46, 0.49, 0.51, 0.61, 0.63, 0.65, 0.7, 0.72]}, "contacts_from_the_film_to_the_electrode": [{"pair": "N–Si", "per_nm2": 12.0, "shortest_and_mean_A": [1.84, 1.88]}, {"pair": "Al–Si", "per_nm2": 4.0, "shortest_and_mean_A": [2.7, 2.71]}], "Bader_charge_of_the_electrode's_nearer_half_e_per_nm2": 6.36, "outermost_non-metals'_mean_Bader_charges_e": {"N": -2.37}, "search": "PET-MAD relaxed 192 structures, and DFT tried 4. In J/m² over the chosen one they had 0.00, 0.11, 0.18, 0.17 in r²SCAN+rVV10, roughly, and 0.00, 0.05, 0.12, 0.15 on PET-MAD."}, "top": {"outermost_cations_to_the_electrode's_first_plane_A": 2.45, "that_plane's_buckling_A": 0.07, "outermost_non-metals'_heights_beyond_those_cations_A": {"N": [-0.64, -0.64, -0.63, -0.62, -0.61, -0.61, -0.61, -0.6, -0.6]}, "contacts_from_the_film_to_the_electrode": [{"pair": "Al–Si", "per_nm2": 12.0, "shortest_and_mean_A": [2.5, 2.57]}], "Bader_charge_of_the_electrode's_nearer_half_e_per_nm2": -5.58, "outermost_non-metals'_mean_Bader_charges_e": {"N": -2.39}, "search": "Of 192 structures relaxed on PET-MAD, no other was distinct and low enough to try in DFT."}}, "r²SCAN+rVV10_structure": {"formula": "N72Al72Si40Ni15", "cell_A": [[0.0, 5.371, 0.0], [-13.953, 2.685, 0.0], [1.43, -2.476, 30.283]], "only_these_atoms_are_printed": "those from 0.7 Å inside the outermost cations' planes to 3.7 Å outside", "atoms_x_y_z_A": "Si -12.49 5.89 -3.01; Si -12.61 3.62 -2.57; Si -10.09 6.63 -2.56; Si -7.26 5.97 -2.49; Si -1.38 0.57 -2.46; Si -4.27 1.26 -2.46; Si -8.95 3.36 -2.30; Si -6.62 3.69 -2.27; Si -2.93 3.31 -2.27; Si -0.57 3.73 -2.18; N -10.69 6.34 -0.72; N -12.42 3.57 -0.70; N -7.63 6.27 -0.65; N -4.57 0.93 -0.63; N -1.54 0.88 -0.61; N -9.29 3.63 -0.51; N -6.14 3.58 -0.49; N -3.11 3.58 -0.46; N -0.05 3.58 -0.42; Al -12.33 5.41 -0.16; Al -10.84 2.72 -0.05; Al -9.21 5.41 -0.02; Al -7.71 2.68 0.00; Al -6.10 5.38 0.00; Al -3.07 5.37 0.03; Al -13.94 2.71 0.04; Al -4.64 2.68 0.07; Al -1.57 2.65 0.09; N -10.79 2.71 16.80; N -12.40 5.39 16.80; N -4.62 2.71 16.81; N -7.69 2.70 16.83; N -9.30 5.39 16.83; N -6.18 5.40 16.83; N -1.54 2.69 16.83; N -13.88 2.70 16.84; N -3.06 5.39 16.84; Al -10.87 6.30 17.41; Al -12.33 3.62 17.42; Al -9.24 3.60 17.42; Al -6.15 3.61 17.42; Al -3.08 3.60 17.43; Al -13.95 6.28 17.44; Al -7.75 6.29 17.46; Al -4.62 0.95 17.47; Al -1.49 0.91 17.48; Si -11.37 6.63 19.86; Si -11.55 3.75 19.87; Si -8.70 3.81 19.88; Si -8.64 6.52 19.88; Si -0.50 1.15 19.88; Si -0.50 3.79 19.89; Si -3.20 3.81 19.92; Si -5.98 3.86 19.92; Si -3.26 1.18 19.92; Si -5.90 1.14 19.92"}}, "notes_on_the_results": {"doubts": ["In this stack, the bottom electrode's plane 1, counted from the film, rearranged, with atoms 0.6 Å (rms) from its crystal's sites."]}, "run_times": ["r²SCAN+rVV10 relaxation of the film's bulk crystal in VASP (4 atoms): 126 s on 32 vCPUs (AMD EPYC).", "r²SCAN+rVV10, PBEsol, LDA, RPBE, TASK band edges of the film's bulk crystal in VASP (4 atoms): 22 s on 32 vCPUs (AMD EPYC).", "HSE06 band edges of the film's bulk crystal in VASP (4 atoms): 49 s on 32 vCPUs (AMD EPYC).", "r²SCAN+rVV10 Berry phases and PBEsol optical permittivity of the film's bulk crystal in VASP (4 atoms): 206 s on 32 vCPUs (Intel Xeon).", "r²SCAN+rVV10 relaxation of an electrode's bulk crystal in VASP (12 atoms): 1,356 s on 16 vCPUs (AMD EPYC).", "search for an interface's structure with the learned potential PET-MAD, 2 runs (127 atoms): 491 to 738 s each on 32 vCPUs (AMD EPYC, Intel Xeon).", "first relaxation of a capacitor with the learned potential PET-MAD, 5 runs (163 to 199 atoms): 14 to 22 s each on 8 vCPUs (AMD EPYC, Intel Xeon).", "r²SCAN+rVV10 relaxation of a capacitor in VASP, with steps from PET-MAD, 6 runs (163 to 199 atoms): 1,796 to 4,518 s each on 32 vCPUs (AMD EPYC, Intel Xeon).", "r²SCAN+rVV10 single point of a capacitor in VASP, with Bader charges by critic2 (199 atoms): 1,655 s on 32 vCPUs (AMD EPYC).", "PBEsol, LDA, RPBE single points of a capacitor in VASP (199 atoms): 1,011 s on 32 vCPUs (Intel Xeon).", "PBEsol single point of a capacitor in VASP (199 atoms): 807 s on 32 vCPUs (AMD EPYC).", "r²SCAN+rVV10 single point of a capacitor with spin in VASP (199 atoms): 2,118 s on 32 vCPUs (AMD EPYC).", "single points of a capacitor in VASP, with no result: 1,702 s on 32 vCPUs (AMD EPYC).", "r²SCAN+rVV10 band edges and Berry phase of a crystal that repeats the film's middle in VASP (4 atoms): 55 s on 32 vCPUs (Intel Xeon)."]}